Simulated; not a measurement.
{"formula": "Y2O3", "space_group": "R-3c", "property": "dielectric response", "method": {"name": "r²SCAN perturbation theory, at 0 K", "program": "dft", "known_error": "In our tests against measurements, in r²SCAN, electronic permittivities of main-group and closed-shell compounds were typically 4% too high (65 crystals), and static ones under 20 were 4% off (85, mostly measured at room temperature)."}, "notes": ["The indices and the reflectance, at normal incidence, hold well below the gap and above the vibrations, and the polarisability is by Clausius and Mossotti's relation. A single permittivity is a mean over directions, and the single index and the reflectance follow from the mean electronic permittivity. The principal indices are listed lowest first, and the birefringence is their spread.", "Tensors have x along a and y in the plane of a and b, and a Born tensor is that of the atom at its site's listed position, with a row for each direction of the field.", "The listed frequencies are harmonic, at Γ and transverse, with each degenerate set given once. Stability away from Γ wasn't calculated.", "The remaining notes are on the crystal's structure and ground state.", "The gap in r²SCAN is typically 20 to 30% too narrow, by our tests."], "caution": "The crystal's structure or ground state is in some doubt; see the notes after the results.", "structure": {"cell": {"a": 5.784, "c": 15.079}, "sites": [["Y", "12c", 0, 0, 0.1417], ["O", "18e", 0.2926, 0, 0.25]], "relaxed_in": "r²SCAN", "starting_structure": "a calculated one from the Open Quantum Materials Database"}, "values": {"static_permittivity": 15.0, "electronic_permittivity": 3.86, "ionic_permittivity": 11.1, "refractive_index": 1.97, "principal_refractive_indices": [1.931, 1.982, 1.982], "birefringence": 0.052, "reflectance_below_the_gap": 0.106, "electronic_polarisability_Å3_per_formula_unit": 8.49, "static_permittivity_tensor": [[15.0, 0, 0], [0, 15.0, 0], [0, 0, 14.9]], "electronic_permittivity_tensor": [[3.93, 0, 0], [0, 3.93, 0], [0, 0, 3.73]], "born_charges_e": [{"site": "Y", "mean": 3.76, "tensor": [[3.88, 0.04, 0], [-0.04, 3.88, 0], [0, 0, 3.53]]}, {"site": "O", "mean": -2.51, "tensor": [[-2.74, 0, 0], [0, -2.43, 0.55], [0, 0.63, -2.36]]}], "infrared_active_frequencies_cm-1": [188, 265, 288, 369, 410, 441], "permittivity_that_each_adds": [0.01, 3.21, 5.23, 2.0, 0.53, 0.14], "other_optical_frequencies_cm-1": [153, 202, 207, 245, 264, 270, 323, 387, 424, 470, 549, 585], "highest_polar_longitudinal_frequency_cm-1": 624}, "measured": ["Measured on Y2O3 (Ia-3): electronic permittivity 3.7 (from n squared).", "Measured on Y2O3 (Ia-3): electronic permittivity 3.64.", "Measured on Y2O3 (Ia-3): highest zone-centre phonon 592 cm⁻¹ (powder, Raman).", "Measured on Y2O3 (Ia-3): refractive index 1.89 (polycrystal, at 1060 nm).", "Measured on Y2O3 (Ia-3): refractive index 1.92 (average index).", "Measured on Y2O3 (Ia-3): refractive index 1.87 (at 5000 nm).", "Measured on Y2O3 (Ia-3): static permittivity 15 (approximate value)."], "ground_state": {"method": "r²SCAN", "program": "dft", "energy_above_hull_meV_per_atom": 50, "magnetic_order": "none"}, "notes_on_the_results": {"notes": ["Of the 11.1 that the ions add to the mean permittivity, 5.23 comes from the vibration at 288 cm⁻¹ (kinetic energy 84% O and 16% Y), 3.21 from that at 265 cm⁻¹ (81% O and 19% Y) and 2.00 from that at 369 cm⁻¹ (94% O). The polar vibrations' mean frequency, weighted by what each adds and taken over inverse squares, is 295 cm⁻¹.", "The lowest optical vibration's kinetic energy is 100% Y, and the highest one's 100% O.", "The structure's symmetry forbids piezoelectricity.", "The remaining notes are on the crystal's structure and ground state.", "The crystal lies 50 meV per atom above another structure of this formula, a measured one (COD 1513300) in space group Ia-3."]}, "run_times": {"this_property": ["r²SCAN DFPT Γ-point phonons, permittivity and Born charges with their ground state (10 atoms, 4×4×4 k-mesh, further k-points of its own for the field's response): 12 s on 16 vCPUs (Intel Xeon)."]}}